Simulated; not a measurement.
{"formula": "MgZrO3", "space_group": "R-3", "property": "refractive index and optical absorption", "method": {"name": "r²SCAN by independent particles, moved to HSE06's gap, without excitons, local fields, phonons or spin–orbit coupling", "program": "dft", "known_error": "In our tests on 54 crystals with direct gaps over 1.2 eV, it missed the refractive index measured below the gap by 3% on average, while Abbe numbers were about a quarter too high, and absorption near the edge was often only half the measured."}, "notes": ["The onsets share the error of HSE06's gap. In our tests on 19 crystals other than halides to which it gave over 6 eV, HSE06 missed the measured gap, mostly an edge of absorption, by 0.65 eV on average, and was usually too narrow.", "Coordinates of k are in the reciprocal axes of the conventional cell.", "The remaining notes are on the crystal's structure and ground state.", "The gap in r²SCAN is typically 20 to 30% too narrow, by our tests."], "caution": "The crystal's structure or ground state is in some doubt; see the notes after the results.", "structure": {"cell": {"a": 5.335, "c": 14.124}, "sites": [["Mg", "6c", 0, 0, 0.1456], ["Zr", "6c", 0, 0, 0.3588], ["O", "18f", 0.0034, 0.3013, 0.251]], "relaxed_in": "r²SCAN", "starting_structure": "a calculated one from the Alexandria database"}, "values": {"refractive_index_at_long_wavelengths": 1.93, "electronic_permittivity": 3.71, "refractive_index_at_589_nm": 1.96, "refractive_index_at_589_nm_by_polarisation": {"across c": 1.99, "along c": 1.88}, "birefringence_at_long_wavelengths": 0.1, "birefringence_at_589_nm": 0.107, "abbe_number": 44, "onset_of_direct_absorption_at_1_per_μm_eV": 6.25, "onset_above_band_gap_eV": 0.03, "onset_of_direct_absorption_at_10_per_μm_eV": 6.47, "direct_absorption_at_589_nm_per_μm": 0, "efficiency_of_an_ideal_solar_cell_0.5_μm_thick_by_direct_absorption_percent": 0.0}, "ground_state": {"method": "r²SCAN", "program": "dft", "energy_above_hull_meV_per_atom": 70, "magnetic_order": "none"}, "notes_on_the_results": {"notes": ["Every transition is moved up by 1.13 eV, which makes the least direct gap 6.25 eV, as in HSE06. The band gap in HSE06 is 6.23 eV, and without phonons nothing is absorbed between the two.", "The transition across r²SCAN's least direct gap, at a point near k = (0.33, 0.27, 0.48), is weak: its Kane energy 2|p|²/m is 0.17 eV, as a mean over polarisations (0.15 across c and 0.22 along c). The first transition at that point whose mean Kane energy is 1 eV or more lies 0.85 eV higher.", "Up to 13 eV, the mean ε₂, smoothed, has peaks of 5.6 at 7.3 eV and 6.9 at 11.0 eV.", "The remaining notes are on the crystal's structure and ground state.", "Another structure of this formula, one from Alexandria in space group R3c, lies 23 meV per atom below the crystal."]}, "run_times": {"this_property": ["HSE06 single point with band energies (10 atoms, 50 k-points, bands at 7 k-points): 11 s on 16 vCPUs (AMD EPYC).", "r²SCAN single point with independent-particle optics, 2 runs (10 atoms, 162 k-points): 7 s (1 k-point for the optics, 29 empty bands) and 4.5 min (38 empty bands) on 4 vCPUs (AMD EPYC).", "Together these used 21 vCPU-minutes."]}}